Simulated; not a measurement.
{"formula": "AlTi2O4", "space_group": "I-4", "property": "band gap", "method": {"name": "HSE06, without phonons or spin–orbit coupling", "program": "dft", "known_error": "In our tests on seven magnetic oxides of Ti or V, HSE06's gap was 0.9 to 2.2 eV wider than the measured one."}, "notes": ["Those differ slightly, which adds to the error of any difference between the runs, and can by itself fail a check.", "Whether the gap is direct is judged in the zone of the magnetic cell, which is twice as large as the crystal's primitive cell and folds its bands.", "HSE06 can hold up moments and open a false gap in a compound that is really a metal, as many with one d electron or a mixed valence are.", "The remaining notes are on the crystal's structure and ground state.", "r²SCAN+U can choose the wrong magnetic order, or give one to a crystal that really has none.", "A U can give moments to a compound with one d electron that really has none, as it does the metal SrVO₃, and VO₂, whose ions really pair.", "With a U, an order of the d orbitals can distort a crystal far more than it really does."], "caution": "The crystal's structure or ground state is in some doubt; see the notes after the results.", "values": {"band_gap_eV": 1.14, "gap_type": "direct", "least_direct_gap_eV": 1.14, "sizes_of_the_largest_moments_within_atomic_spheres_μB": {"Ti": 0.91}}, "structure": {"cell": {"a": 5.915, "c": 8.44}, "sites": [["Al", "2a", 0, 0, 0], ["Al", "2c", 0, 0.5, 0.25], ["Ti", "8g", 0.0006, 0.2431, 0.6255], ["O", "8g", 0.0073, 0.2463, 0.8763], ["O", "8g", 0.0078, 0.7417, 0.3744]], "relaxed_in": "r²SCAN+U (U = 1.4 eV on Ti)", "starting_structure": "a calculated one from the Open Quantum Materials Database"}, "ground_state": {"method": "r²SCAN+U", "program": "dft", "energy_above_hull_meV_per_atom": 12, "band_gap_eV": 0.75, "magnetic_order": "antiferromagnetic"}, "notes_on_the_results": {"notes": ["The remaining notes are on the crystal's structure and ground state.", "The crystal's structure is within 0.1 Å of space group Fd-3m.", "The crystal's relaxation began in space group Fd-3m with 14 atoms in the primitive cell, and didn't keep that symmetry.", "Learned potentials relaxed some other structures of this formula and put them higher, and DFT didn't calculate them, so one may still be lower.", "The lowest calculated mixture of competing phases rests on the fitted energy of Ti, with which that metal's compounds are usually off by 0.1 eV for each of its atoms, and seldom by over 0.3. Alloys and other metal-rich compounds of Ti are left out in r²SCAN+U, and one of them might lower the mixture."]}, "run_times": {"this_property": ["HSE06 single point with band energies (28 atoms, 30 k-points, bands at 7 k-points, spin-polarised): 2.5 min on 16 vCPUs (AMD EPYC).", "PBEsol+U single point, 2 runs (28 atoms, 8 k-points, spin-polarised): 12 s each on 4 vCPUs (AMD EPYC).", "PBEsol+U search for the lowest filling of the orbitals (28 atoms, 8 k-points, spin-polarised, light settings): 2.4 min on 4 vCPUs (AMD EPYC).", "HSE06 single point with band energies (28 atoms, 30 k-points, bands at 7 k-points, spin-polarised): 12 min on 16 vCPUs (AMD EPYC).", "Together these used 4.1 vCPU-hours."]}}